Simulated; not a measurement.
{"formula": "Sr3YSe4", "space_group": "Cmmm", "property": "electric field gradients and quadrupole couplings", "method": {"name": "r²SCAN+rVV10", "program": "dft", "known_error": "In our tests on 74 crystals, 83 quadrupole couplings of various elements lay typically 10% from the measured ones, and within 25% four times in five, though small ones can be far off."}, "notes": ["The gradients are for atoms at rest. Vzz is the tensor's principal value of largest size. A coupling is the size of eQVzz/h, for the isotope's tabulated quadrupole moment Q (Stone, IAEA, INDC(NDS)-0833, 2021). A site's number counts its element's sites in the structure's order."], "caution": "Some of these results are doubtful; see the notes after them.", "values": {"sites": {"Sr1": {"Vzz_1e21_V_per_m2": -0.65, "asymmetry": 0.61, "Vzz_axis": "along a", "isotope": "87Sr", "quadrupole_coupling_size_MHz": 4.76, "highest_NQR_line_MHz": 0.769}, "Sr2": {"Vzz_1e21_V_per_m2": 1.07, "asymmetry": 0.74, "Vzz_axis": "at 34° to its shortest bond (to Se)", "isotope": "87Sr", "quadrupole_coupling_size_MHz": 7.9, "highest_NQR_line_MHz": 1.26}, "Y": {"Vzz_1e21_V_per_m2": null}, "Se1": {"Vzz_1e21_V_per_m2": -4.7, "asymmetry": 0.13}, "Se2": {"Vzz_1e21_V_per_m2": 4.99, "asymmetry": 0.07}}}, "structure": {"cell": {"a": 8.643, "b": 12.183, "c": 4.283}, "sites": [["Sr", "2a", 0, 0, 0], ["Sr", "4f", 0.25, 0.25, 0.5], ["Y", "2b", 0.5, 0, 0], ["Se", "4h", 0.2648, 0, 0.5], ["Se", "4i", 0, 0.2587, 0]], "relaxed_in": "r²SCAN+rVV10", "starting_structure": "a calculated one from the Alexandria database"}, "ground_state": {"method": "r²SCAN+rVV10", "program": "dft", "energy_above_hull_meV_per_atom": 33, "magnetic_order": "none"}, "notes_on_the_results": {"notes": ["In 10²¹ V/m², Vzz comes out as −0.35 (asymmetry 0.99) at Y. That isn't given as a value, since it changes much with the k-points.", "At Sr1, a coarser mesh of k-points changes the gradient by 6%.", "At Se1 and Se2, a coarser mesh of k-points may change the gradient by up to a quarter, or by 0.04 × 10²¹ V/m² where it is small.", "Where the asymmetry is near 1, Vzz's sign and axis say little."]}, "run_times": {"this_property": ["r²SCAN+rVV10 single point with electric field gradients, 2 runs (8 atoms): 15 s (864 k-points) and 23 s (1,920 k-points) on 16 vCPUs (AMD EPYC)."]}}